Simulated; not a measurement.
{"formula": "FeRu2Ir3", "space_group": "P2_1/m", "property": "Bader charges", "method": {"name": "r²SCAN, with Bader's analysis of the density", "program": "our DFT code", "known_error": "In our tests on over 100 crystals, our DFT code's and VASP's mean charges of an element differed by 0.01 e in the median, and by about 0.3 e at most, in perchlorates, where our DFT code's match a calculation with all the electrons."}, "notes": ["Sites are numbered by element in the order of the structure's list, and are given only where an element's atoms differ by 0.05 e or more.", "A Bader charge is not an oxidation state: in a salt it's usually smaller, and in an alloy it also counts how the atoms share the space.", "Our own script averages the atoms' charges, and gives any maximum of the density on a bond between two like atoms of a non-metal or metalloid to those atoms.", "Electrons between the atoms, as in an electride, count as an atom's unless the density has a maximum there.", "The values leave out spin–orbit coupling.", "The remaining notes are on the crystal's structure and ground state.", "r²SCAN puts the magnetic metals Cr, Fe and Co too low in energy beside many of their compounds, so one that has been made can seem unstable, most of all where that element is among its competing phases.", "r²SCAN can give a metal moments that are too large, or that the real one lacks, and can choose the wrong order."], "values": {"mean_charges_e": {"Fe": 0.72, "Ru": 0.17, "Ir": -0.35}, "charges_of_unlike_sites_e": {"Ru1": 0.12, "Ru2": 0.22, "Ir1": -0.39, "Ir2": -0.33, "Ir3": -0.33}, "mean_basin_volumes_Å3": {"Fe": 9.5, "Ru": 13.2, "Ir": 15.4}}, "structure": {"cell": {"a": 5.372, "b": 3.787, "c": 8.059, "beta": 90.38}, "sites": [["Fe", "2e", 0.1287, 0.25, 0.2506], ["Ru", "2e", 0.1222, 0.25, 0.5813], ["Ru", "2e", 0.6237, 0.25, 0.92], ["Ir", "2e", 0.1233, 0.25, 0.9152], ["Ir", "2e", 0.6255, 0.25, 0.2481], ["Ir", "2e", 0.6308, 0.25, 0.5838]], "relaxed_in": "r²SCAN", "starting_structure": "a calculated one from the Alexandria database"}, "ground_state": {"method": "r²SCAN", "program": "our DFT code", "energy_above_hull_meV_per_atom": 77, "magnetic_order": "antiferromagnetic"}, "run_times": {"this_property": ["Our DFT code, r²SCAN single point with Bader charges (24 atoms, 264 k-points, spin-polarised): 2.4 min on 16 vCPUs (Intel Xeon)."]}}